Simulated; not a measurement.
{"formula": "SrPdGa4", "space_group": "Cmcm", "property": "Bader charges", "method": {"name": "r²SCAN, with Bader's analysis of the density", "program": "our DFT code", "known_error": "In our tests on over 100 crystals, our DFT code's and VASP's mean charges of an element differed by 0.01 e in the median, and by about 0.3 e at most, in perchlorates, where our DFT code's match a calculation with all the electrons."}, "notes": ["Sites are numbered by element in the order of the structure's list, and are given only where an element's atoms differ by 0.05 e or more.", "A Bader charge is not an oxidation state: in a salt it's usually smaller, and in an alloy it also counts how the atoms share the space.", "Our own script averages the atoms' charges, and gives any maximum of the density on a bond between two like atoms of a non-metal or metalloid to those atoms.", "Electrons between the atoms, as in an electride, count as an atom's unless the density has a maximum there."], "values": {"mean_charges_e": {"Sr": 1.31, "Pd": -1.01, "Ga": -0.07}, "charges_of_unlike_sites_e": {"Ga1": -0.33, "Ga2": -0.08, "Ga3": 0.05}, "mean_basin_volumes_Å3": {"Sr": 17.9, "Pd": 20.9, "Ga": 19.7}}, "structure": {"cell": {"a": 4.343, "b": 16.033, "c": 6.76}, "sites": [["Sr", "4c", 0, 0.3785, 0.25], ["Pd", "4c", 0, 0.7212, 0.25], ["Ga", "4a", 0, 0, 0], ["Ga", "4c", 0, 0.5676, 0.25], ["Ga", "8f", 0, 0.1824, 0.0554]], "relaxed_in": "r²SCAN", "starting_structure": "a calculated one from the Alexandria database"}, "ground_state": {"method": "r²SCAN", "program": "our DFT code", "energy_above_hull_meV_per_atom": 90, "magnetic_order": "none"}, "run_times": {"this_property": ["Our DFT code, r²SCAN single point with Bader charges (12 atoms, 360 k-points): 44 s on 4 vCPUs (AMD EPYC)."]}}